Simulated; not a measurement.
{"material": "amorphous W₆₁Ni₃₉", "nominal_atomic_percent": {"Ni": 39.0, "W": 61.0}, "how_its_cells_were_made": "The learned potential PET-MAD-S 1.6 cooled 6 melts of about 100 atoms (starting temperature 2500 to 2700 K) at 20 to 21 K/ps, with its pressure corrected to DFT's, to 45% of their starting temperature, and then to 300 K in a few ps. VASP, in r²SCAN at one k-point, without spin, then relaxed each glass's atoms and volume at 0 K. So fast a quench leaves more disorder than a real glass has, and the composition may really crystallise or unmix.", "cell": "Number 1 of 6. One cell's values scatter about the glass's.", "atoms_in_the_cell": {"Ni": 39, "W": 61}, "structure": {"method": "A learned potential's quench, relaxed in r²SCAN by VASP.", "cubic_cell_side_angstrom": 11.191, "positions_angstrom": {"Ni": [[3.25, 9.44, 3.94], [10.3, 6.21, 3.75], [8.16, 1.3, 9.33], [7.95, 6.06, 4.56], [1.58, 8.65, 2.39], [5.66, 1.48, 5.03], [1.65, 8.73, 0.05], [2.49, 6.22, 0.77], [9.07, 9.47, 6.37], [2.96, 0.56, 4.1], [5.76, 6.2, 9.46], [9.51, 0.6, 11.14], [3.97, 4.57, 3.83], [1.05, 10.28, 4.02], [6.93, 5.37, 0.38], [10.4, 2.9, 4.28], [9.09, 8.6, 1.48], [5.75, 4.19, 7.98], [5.46, 7.84, 7.69], [4.93, 6.79, 0.52], [5.05, 10.32, 5.78], [7.12, 8.18, 5.99], [0.94, 0.82, 5.67], [2.63, 5.67, 5.48], [7.88, 5.1, 9.34], [8.2, 2.12, 5.28], [2.51, 10.26, 6.1], [7.97, 8.17, 3.7], [7.89, 7.43, 10.88], [10.59, 7.86, 8.25], [7.07, 1.62, 3.17], [5.72, 10.6, 0.83], [9.08, 4.36, 5.74], [7.3, 1.28, 0.65], [6.66, 3.33, 1.67], [1.52, 5.33, 3.21], [1.17, 6.8, 7.06], [9.38, 1.69, 2.3], [8.87, 0.69, 7.01]], "W": [[0.11, 1.99, 0.74], [9.86, 0.31, 4.48], [1.2, 6.63, 9.6], [4.54, 1.82, 0.51], [3.44, 10.7, 10.41], [5.96, 0.47, 9.81], [8.29, 3.2, 7.79], [9.89, 10.41, 8.66], [6.29, 1.5, 7.31], [4.62, 4.53, 1.19], [8.02, 10.64, 2.37], [10.4, 8.65, 10.61], [10.17, 8.95, 3.81], [3.61, 6.91, 3.15], [3.56, 4.56, 10.05], [2.47, 0.09, 1.55], [8.66, 6.26, 1.96], [0.65, 4.36, 10.67], [7.96, 10.03, 10.65], [9.75, 5.9, 10.63], [8.42, 3.9, 3.27], [1.63, 0.63, 8.13], [4.25, 10.21, 8.08], [10.69, 4.25, 1.99], [8.14, 7.85, 8.49], [5.16, 10.95, 3.11], [4.33, 2.33, 3.11], [3.87, 8.89, 1.35], [1.72, 3.98, 7.77], [6.46, 3.93, 5.07], [4.1, 3.73, 6.29], [3.49, 1.27, 6.32], [0.77, 1.42, 3.16], [10.93, 10.45, 1.73], [9.72, 7.04, 6.06], [10.7, 2.48, 6.7], [2.17, 2.12, 10.34], [7.07, 10.16, 7.8], [6.32, 3.3, 10.21], [0.1, 6.97, 1.35], [1.16, 7.58, 4.59], [5.55, 8.52, 4.04], [2.03, 3.14, 4.7], [3.43, 8.07, 6.15], [5.82, 8.81, 10.06], [2.33, 3.39, 1.66], [7.4, 10.68, 4.98], [0.28, 4.91, 5.52], [1.63, 9.14, 8.56], [6.12, 5.83, 2.85], [7.41, 5.81, 7.04], [10.3, 5.15, 8.06], [6.55, 8.29, 1.61], [0.68, 10.97, 10.45], [5.23, 6.2, 5.5], [10.72, 2.16, 9.24], [3.56, 7.72, 9.88], [3.59, 6.02, 7.88], [0.26, 9.42, 6.33], [4.11, 2.05, 8.74], [8.87, 3.29, 11.12]]}}, "density": {"method": "The volume that VASP's r²SCAN gave after the learned potential's quench.", "known_error": "Against 31 measured amorphous metals it was 3% high on average, and its root-mean-square error in a change was 9%.", "g_per_cm3": 16.0}, "resistivity": {"method": "Calculated by the Kubo–Greenwood formula, in r²SCAN without spin, by our plane-wave PAW DFT code, at 500 eV on a shifted 3×3×3 mesh. The formula's delta function is broadened to a half-width of 0.1 eV at 1/e of its height. The conductivity is averaged over the axes. The structure is VASP's relaxed one, with no thermal motion, so the temperature enters only by the Fermi function. Spin–orbit coupling, localisation beyond the cell, and a real sample's impurities, voids and surfaces are left out.", "known_error": "It narrowly missed our bar on 93 measured amorphous metals with under 40% of Mn, Fe and Co. It was about 10% low on average, and the root-mean-square error of the logarithm was 26% (32% among films), against 53% for one constant. By a split made afterwards, the 71 that are based on transition metals give 21% against 28%, with 83% of clearly different pairs in the right order, where our bar is 85%. All ten that measure over 300 µΩ cm came out at 0.4 to 0.7 of that. Only one of the 93 held nitrogen, and none was a boride or phosphide of an early transition metal.", "at_300_k_microohm_cm": 141.0, "at_other_broadenings_microohm_cm": {"0.05 eV": 142.0, "0.2 eV": 140.0, "0.4 eV": 132.0}, "notes_on_the_results": {"cautions": ["Among the checked alloys that were calculated at 100 to 200 µΩ cm, one constant did as well as this method (22%), so a small difference from another such alloy may not be real."]}}, "density_of_states": {"method": "Our sums over the same levels, in r²SCAN without spin, by our plane-wave PAW DFT code, each broadened by exp(−x²/s²) with s = 0.15 eV, and counting both spins.", "known_error": "It wasn't checked against measurements. A measured Sommerfeld coefficient is larger than the bare one, by the electrons' coupling to vibrations and spins.", "at_the_fermi_level_per_ev_and_atom": 0.81}, "run_times": ["r²SCAN ground state and Kubo–Greenwood sums in our DFT code (100 atoms): 318 s on 16 vCPUs (AMD EPYC)."]}